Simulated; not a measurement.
{"property": "hyperfine couplings of a paramagnetic defect, as ESR and ENDOR would see them", "host": "β-Si₃N₄", "formula": "Si3N4", "defect": "C on a site of Si next to Hf on a site of Si", "symbol": "C_Si–Hf_Si", "charge": -3, "spin_S": "1/2", "method": "Every coupling is calculated by DFT, and not measured, in the plane-wave PAW program VASP 6.6.1 (a patched build), with the tensors as in Szász, Hornos, Marsman and Gali (Phys. Rev. B 88, 075202). Each is under its method's name: the screened hybrid HSE06; DD-PBE0, an unscreened hybrid with a share of 1/ε∞ = 0.248 of exact exchange (with ε∞ from r²SCAN in our DFT code); the meta-GGA r²SCAN; or the GGA PBEsol. With less exact exchange a trapped carrier tends to spread further. The cell has 168 sites, on r²SCAN's lattice from our DFT code, with the Γ point alone, a cutoff of 400 eV and the PAW files C, Hf_sv, N and Si_GW. The starting structure and the spin came from an earlier search over sites, shapes and spins, in r²SCAN and HSE06 in our DFT code. HSE06 relaxed it at that spin, aiming at forces under 0.05 eV/Å. Each method was then made self-consistent at that one structure and spin, from HSE06's orbitals. The contact term includes VASP's perturbative term for the core's polarisation at C and N, which VASP finds with a GGA's potential in every method. It leaves out the frozen core's polarisation at Hf and Si. No quadrupole coupling is given for Hf, as the field gradient there depends too much on the PAW file or on spin–orbit coupling. The calculation is scalar-relativistic, with no spin–orbit coupling, and so has no g shift and no orbital term. It has no vibrations either. Nuclear spins, moments and abundances are from EasySpin's table, after Stone (IAEA INDC(NDS)-0658 and 0650).", "lab_check": "For nuclei other than transition-metal guests' own, the method passed its check against 73 measured couplings of 45 centres: HSE06's median error in a coupling's size was 7%, with 65 within 30%. DD-PBE0's was 7%, r²SCAN's 10% and PBEsol's 19%. HSE06's median error in 16 measured quadrupole couplings' sizes was 8%, and 58 of 71 centres had the point group of their source's model. Signs weren't checked, and many of the measured values were read from abstracts or from others' tables. Another 8 measured centres have no finished calculation.", "known_error": "In tests in HSE06 on a few centres, the largest coupling of the atom with the most spin changed by up to 7% in a cell twice as large (5 centres, in SiC, AlN, Si₃N₄ and HfO₂), by up to 3% with a higher cutoff and finer grids (9 centres), and by under 1% when relaxed further (10). In the first two of those tests, weaker couplings changed by up to 11% and 6%. All of those were at the Γ point. For five more centres in smaller cells of InGaZnO₄, In₂O₃ and ZnO, three of them at a mean-value point, the higher cutoff and finer grids changed none by over 4%. In narrower gaps the spin reaches further, and the errors are larger: for Se⁺ in Si, in PBEsol, 512 sites on a mesh changed the nearest Si's coupling by about 20%, and a weaker one by over a factor of two. Each PAW file was tested on a few small radicals or free ions, against all-electron X2C in PySCF in the same functional, with the coupling's operator by our own code. Each isotope below has VASP's error in a for the worst test with s-like spin, and for the worst with pure p or d spin, whose a comes from polarisation alone, where there was such a test. Those errors are percentages of the all-electron HSE06 value, and a positive one lies on the side away from zero. With p or d spin, much of r²SCAN's and PBEsol's difference from HSE06 in a is this error in the core's treatment, so b and the atoms' spins compare the functionals more fairly. The field gradients weren't tested in that way. Quadrupole couplings of B, Zn, Ga, Ge and In may be somewhat off. Searching 61 defects again, with three times the random moves, found a lower state at 7 of their 183 stable charges (4%).", "definitions": "Couplings are for H = S·A·I, with the state's whole spin S, and include the sign of the isotope's magnetic moment. The isotropic part a is the contact term. The axial part b is half of the dipolar principal value of largest size, so an axial tensor has a + 2b along its axis and a − b across it. At g = 2, 28.0 MHz splits a line by 1 mT. Vzz is the electric field gradient's principal value of largest size, and η is |Vxx − Vyy|/|Vzz|. In the methods other than HSE06, b and Vzz are from the principal values whose axes lie nearest to HSE06's. An atom's spin is the net spin, in electrons, of all the space that is nearer to it than to any other atom, so a vacancy's is shared among its neighbours. The parts by angular momentum are those within its PAW sphere, which misses much of a diffuse orbital and can take in some of a neighbour's. Places are in Å from the defect's middle. They and the axes are in the Cartesian frame of the primitive cell below. A small v is a vacancy.", "structure_in_HSE06": {"in_words": "One C lies between the sites, with 2 N at 1.38 to 1.42 Å and 1 Si at 1.93 Å. One Hf lies 0.75 Å from a 4-fold site of Si, with 5 N at 2.03 to 2.32 Å. A 4-fold site of Si is empty, 1.79 Å from the C and 2.26 Å from the Hf. Those two atoms are 3.17 Å apart.", "atoms_as_element_x_y_z_spin": ["C 0.61 1.28 0.59 0.52", "Hf 0.06 -1.71 -0.29 0.06", "N 0.89 0.14 -0.12 0.12", "N -0.61 1.44 1.31 0.05", "N -1.98 -0.89 -0.29 0.01", "N -0.76 1.46 -1.91 0.01", "Si 1.95 2.59 1.06 0.01", "N -0.46 -2.82 1.34 0.00", "N -0.44 -2.82 -1.94 0.00", "N 2.05 -2.92 -0.30 0.01", "Si 2.58 0.27 -0.31 0.01", "N 2.77 1.96 -0.42 0.00"]}, "spin_on_all_atoms_by_element": {"HSE06": {"C": 0.52, "Hf": 0.06, "N": 0.3, "Si": 0.12}, "DD-PBE0": {"C": 0.52, "Hf": 0.06, "N": 0.3, "Si": 0.12}, "r²SCAN": {"C": 0.53, "Hf": 0.07, "N": 0.29, "Si": 0.11}, "PBEsol": {"C": 0.44, "Hf": 0.08, "N": 0.34, "Si": 0.14}}, "isotopes": {"¹³C": {"I": "1/2", "γ/2π_MHz/T": 10.708, "natural_abundance_percent": 1.07, "tests_on_radicals": {"with s-like spin": {"all_electron_a_in_HSE06_MHz": 288, "VASP's_error_percent": {"HSE06": 1, "r²SCAN": 9, "PBEsol": 5}}, "with pure p spin": {"all_electron_a_in_HSE06_MHz": 83.2, "VASP's_error_percent": {"HSE06": 5, "r²SCAN": 40, "PBEsol": 19}}, "VASP's_error_in_b_in_HSE06_percent": 3}}, "¹⁷⁷Hf": {"I": "7/2", "γ/2π_MHz/T": 1.728, "Q_barn": 3.37, "natural_abundance_percent": 18.6, "tests_on_radicals": {"with pure d spin": "none", "with s-like spin": {"all_electron_a_in_HSE06_MHz": 511, "VASP's_error_percent": {"HSE06": 10, "r²SCAN": 10, "PBEsol": 12}}, "VASP's_error_in_b_in_HSE06_percent": -7}}, "²⁹Si": {"I": "1/2", "γ/2π_MHz/T": -8.465, "natural_abundance_percent": 4.6832, "tests_on_radicals": {"with s-like spin": {"all_electron_a_in_HSE06_MHz": -416, "VASP's_error_percent": {"HSE06": 1, "r²SCAN": -5, "PBEsol": 2}}, "with pure p spin": {"all_electron_a_in_HSE06_MHz": -145, "VASP's_error_percent": {"HSE06": 3, "r²SCAN": -15, "PBEsol": 8}}, "VASP's_error_in_b_in_HSE06_percent": -1}}, "¹⁴N": {"I": "1", "γ/2π_MHz/T": 3.078, "Q_barn": 0.02044, "natural_abundance_percent": 99.632, "tests_on_radicals": {"with s-like spin": {"all_electron_a_in_HSE06_MHz": 127, "VASP's_error_percent": {"HSE06": 2, "r²SCAN": 13, "PBEsol": 5}}, "with pure p spin": {"all_electron_a_in_HSE06_MHz": 26.2, "VASP's_error_percent": {"HSE06": 6, "r²SCAN": 67, "PBEsol": 22}}, "VASP's_error_in_b_in_HSE06_percent": 3}}}, "about_the_shells": "No symmetry was imposed on the runs. The approximate point group has those of the crystal's operations that keep the nearby atoms within 0.07 Å (0.2 Å in a flexible network, if its bonds match), and the main spins and their couplings within 15%, in HSE06 or on a mesh if one was run. Spins and tensors are averaged over it, since the supercell and its k-point often have less symmetry than the defect. Where they split like nuclei by more than that, the group found is too low. A shell is the nuclei of one element that lie about as far from the defect's middle and whose principal values match within about 5% of the largest, by symmetry or by chance. Its values are their mean, and its place, neighbours and axis are those of one of them. Only the defect's own atoms, those with the most spin and the most strongly coupled are given, and none that lies nearly as close to the defect's image in the next cell. The values are for one frozen structure, whose spin can be gathered on fewer atoms than ESR finds. A real centre that hops or tunnels between like distortions shows their average, and one on another of the host's sites may differ.", "approximate_point_group": "C1", "shells": [{"nucleus": "¹³C", "count": 1, "role": "the defect's own and the one with the most spin in HSE06", "place_Å": "0.61 1.28 0.59", "neighbours": "2 N at 1.38 to 1.42 Å and 1 Si at 1.93 Å", "spin_on_each_atom": {"HSE06": 0.52, "DD-PBE0": 0.521, "r²SCAN": 0.528, "PBEsol": 0.437}, "spin_in_its_sphere_in_HSE06": {"s": 0.02, "p": 0.283}, "isotropic_a_MHz": {"HSE06": 78.1, "DD-PBE0": 77.5, "r²SCAN": 123, "PBEsol": 50.0}, "core's_part_of_a_in_HSE06_MHz": -62.8, "axial_b_MHz": {"HSE06": 54.8, "DD-PBE0": 54.9, "r²SCAN": 58.6, "PBEsol": 45.5}, "principal_values_in_HSE06_MHz": [188, 23.8, 22.9], "axis_of_b_in_HSE06": "0.36 -0.46 0.81"}, {"nucleus": "¹⁷⁷Hf", "count": 1, "role": "the defect's own", "place_Å": "0.06 -1.71 -0.29", "from_the_nearest_atom_with_the_most_spin_Å": 3.17, "neighbours": "5 N at 2.03 to 2.32 Å", "spin_on_each_atom": {"HSE06": 0.064, "DD-PBE0": 0.064, "r²SCAN": 0.068, "PBEsol": 0.077}, "spin_in_its_sphere_in_HSE06": {"p": 0.004, "d": 0.049}, "isotropic_a_MHz": {"HSE06": -2.52, "DD-PBE0": -2.3, "r²SCAN": -2.89, "PBEsol": -2.01}, "axial_b_MHz": {"HSE06": 6.14, "DD-PBE0": 6.17, "r²SCAN": 5.84, "PBEsol": 6.66}, "principal_values_in_HSE06_MHz": [-10.1, 9.76, -7.24], "axis_of_b_in_HSE06": "0.42 -0.06 0.91"}, {"nucleus": "²⁹Si", "count": 1, "place_Å": "-0.70 0.41 2.65", "from_the_nearest_atom_with_the_most_spin_Å": 2.6, "neighbours": "4 N at 1.70 to 1.74 Å", "spin_on_each_atom": {"HSE06": 0.021, "DD-PBE0": 0.021, "r²SCAN": 0.021, "PBEsol": 0.021}, "spin_in_its_sphere_in_HSE06": {"s": 0.01, "p": 0.01, "d": 0.002}, "isotropic_a_MHz": {"HSE06": -92.4, "DD-PBE0": -92.4, "r²SCAN": -96.0, "PBEsol": -93.0}, "axial_b_MHz": {"HSE06": -3.87, "DD-PBE0": -3.89, "r²SCAN": -3.88, "PBEsol": -3.41}, "principal_values_in_HSE06_MHz": [-100, -88.8, -88.2], "axis_of_b_in_HSE06": "0.11 0.74 -0.66"}, {"nucleus": "²⁹Si", "count": 1, "place_Å": "2.11 2.75 4.06", "from_the_nearest_atom_with_the_most_spin_Å": 4.06, "neighbours": "4 N at 1.69 to 1.75 Å", "spin_on_each_atom": {"HSE06": 0.007, "DD-PBE0": 0.007, "r²SCAN": 0.008, "PBEsol": 0.009}, "spin_in_its_sphere_in_HSE06": {"s": 0.002, "p": 0.003, "d": 0.001}, "isotropic_a_MHz": {"HSE06": -20.9, "DD-PBE0": -20.8, "r²SCAN": -22.2, "PBEsol": -25.3}, "axial_b_MHz": {"HSE06": -1.31, "DD-PBE0": -1.31, "r²SCAN": -1.36, "PBEsol": -1.38}, "principal_values_in_HSE06_MHz": [-23.5, -19.7, -19.4], "axis_of_b_in_HSE06": "-0.36 0.68 0.64"}, {"nucleus": "²⁹Si", "count": 1, "place_Å": "1.95 2.59 1.06", "from_the_nearest_atom_with_the_most_spin_Å": 1.93, "neighbours": "4 N at 1.77 to 1.91 Å and 1 C at 1.93 Å", "spin_on_each_atom": {"HSE06": 0.012, "DD-PBE0": 0.012, "r²SCAN": 0.009, "PBEsol": 0.016}, "spin_in_its_sphere_in_HSE06": {"s": -0.002, "p": -0.004, "d": 0.006}, "isotropic_a_MHz": {"HSE06": 17.8, "DD-PBE0": 17.8, "r²SCAN": 19.7, "PBEsol": 8.84}, "axial_b_MHz": {"HSE06": 1.34, "DD-PBE0": 1.34, "r²SCAN": 1.53, "PBEsol": 0.95}, "principal_values_in_HSE06_MHz": [20.5, 17.8, 15.2]}, {"nucleus": "¹⁴N", "count": 1, "place_Å": "2.22 1.81 2.66", "from_the_nearest_atom_with_the_most_spin_Å": 2.67, "neighbours": "3 Si at 1.69 to 1.81 Å", "spin_on_each_atom": {"HSE06": 0.03, "DD-PBE0": 0.03, "r²SCAN": 0.031, "PBEsol": 0.031}, "spin_in_its_sphere_in_HSE06": {"s": 0.004, "p": 0.015}, "isotropic_a_MHz": {"HSE06": 13.6, "DD-PBE0": 13.6, "r²SCAN": 14.0, "PBEsol": 13.0}, "core's_part_of_a_in_HSE06_MHz": -0.95, "axial_b_MHz": {"HSE06": 1.37, "DD-PBE0": 1.37, "r²SCAN": 1.42, "PBEsol": 1.34}, "principal_values_in_HSE06_MHz": [16.3, 12.2, 12.2], "axis_of_b_in_HSE06": "0.62 0.19 0.76", "quadrupole_coupling_eQVzz/h_MHz": {"HSE06": -2.2, "DD-PBE0": -2.21, "r²SCAN": -2.13, "PBEsol": -2.03}, "η_in_HSE06": 0.01}, {"nucleus": "¹⁴N", "count": 1, "place_Å": "-0.61 1.44 1.31", "from_the_nearest_atom_with_the_most_spin_Å": 1.42, "neighbours": "1 C at 1.42 Å and 2 Si at 1.70 to 1.72 Å", "spin_on_each_atom": {"HSE06": 0.049, "DD-PBE0": 0.049, "r²SCAN": 0.046, "PBEsol": 0.052}, "spin_in_its_sphere_in_HSE06": {"s": 0.002, "p": 0.016}, "isotropic_a_MHz": {"HSE06": 4.78, "DD-PBE0": 4.72, "r²SCAN": 7.38, "PBEsol": 4.72}, "core's_part_of_a_in_HSE06_MHz": -1.38, "axial_b_MHz": {"HSE06": 2.29, "DD-PBE0": 2.29, "r²SCAN": 2.19, "PBEsol": 2.22}, "principal_values_in_HSE06_MHz": [9.36, 2.66, 2.31], "axis_of_b_in_HSE06": "0.49 -0.20 0.85", "quadrupole_coupling_eQVzz/h_MHz": {"HSE06": -2.8, "DD-PBE0": -2.81, "r²SCAN": -2.77, "PBEsol": -2.58}, "η_in_HSE06": 0.55}, {"nucleus": "¹⁴N", "count": 1, "place_Å": "0.89 0.14 -0.12", "from_the_nearest_atom_with_the_most_spin_Å": 1.38, "neighbours": "1 C at 1.38 Å, 1 Si at 1.70 Å and 1 Hf at 2.03 Å", "spin_on_each_atom": {"HSE06": 0.12, "DD-PBE0": 0.12, "r²SCAN": 0.111, "PBEsol": 0.131}, "spin_in_its_sphere_in_HSE06": {"p": 0.046}, "isotropic_a_MHz": {"HSE06": -1.8, "DD-PBE0": -1.82, "r²SCAN": 1.5, "PBEsol": -2.42}, "core's_part_of_a_in_HSE06_MHz": -4.01, "axial_b_MHz": {"HSE06": 4.85, "DD-PBE0": 4.85, "r²SCAN": 4.41, "PBEsol": 5.07}, "principal_values_in_HSE06_MHz": [7.89, -6.95, -6.34], "axis_of_b_in_HSE06": "0.30 -0.24 0.93", "quadrupole_coupling_eQVzz/h_MHz": {"HSE06": 2.14, "DD-PBE0": 2.15, "r²SCAN": 2.25, "PBEsol": 1.93}, "η_in_HSE06": 0.42}], "agreement_between_methods": {"about": "Each is against HSE06. The overlap is 1 − Σ|s − s′|/Σ(|s| + |s′|) over all atoms, and is 1 where their spins are the same. The counts and the mean are over the shells above that have a principal value of 5 MHz or more in HSE06, and the mean is of the changes' sizes, in the principal value whose axis lies nearest to that of HSE06's largest. DD-PBE0 has nearly HSE06's share of exact exchange in this host, so their agreement is little test.", "DD-PBE0": {"overlap_of_the_atoms'_spins": 1.0, "shells_with_the_same_sign_of_a": "8 of 8", "same_strongest_shell": true, "mean_change_in_the_largest_principal_value_percent": 0}, "r²SCAN": {"overlap_of_the_atoms'_spins": 0.98, "shells_with_the_same_sign_of_a": "7 of 8", "same_strongest_shell": true, "mean_change_in_the_largest_principal_value_percent": 14}, "PBEsol": {"overlap_of_the_atoms'_spins": 0.92, "shells_with_the_same_sign_of_a": "8 of 8", "same_strongest_shell": true, "mean_change_in_the_largest_principal_value_percent": 13}}, "host_crystal": {"space_group": "P6_3/m", "primitive_cell_Å": ["0.0000 0.0000 -2.9061", "3.8027 -6.5865 0.0000", "-7.6055 0.0000 0.0000"], "supercell_matrix": [[0, 2, 1], [0, 1, -1], [-4, -1, 0]], "nearest_image_Å": 13.2}, "run_times": ["a rough start in PBEsol or PBEsol+U, an HSE06 relaxation, and the couplings in HSE06 and then in the three other methods, in VASP (168 atoms): 4,398 s on 16 vCPUs (AMD EPYC)."]}